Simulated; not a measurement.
{"formula": "C4H6Mn2O6", "space_group": "P2_1/c", "property": "Bader charges", "method": {"name": "r²SCAN+U+rVV10 (U = 1.7 eV on Mn), with Bader's analysis of the density", "program": "our DFT code", "known_error": "In our tests on over 100 crystals, our DFT code's and VASP's mean charges of an element differed by 0.01 e in the median, and by about 0.3 e at most, in perchlorates, where our DFT code's match a calculation with all the electrons."}, "notes": ["Sites are numbered by element in the order of the structure's list, and are given only where an element's atoms differ by 0.05 e or more.", "A Bader charge is not an oxidation state: in a salt it's usually smaller, and in an alloy it also counts how the atoms share the space.", "Our own script averages the atoms' charges, and gives any maximum of the density on a bond between two like atoms of a non-metal or metalloid to those atoms.", "The remaining notes are on the crystal's structure and ground state.", "In our tests on oxides of divalent Mn or Ni, the gap in r²SCAN with a U was mostly too narrow, by up to 1.8 eV.", "r²SCAN+U+rVV10 can choose the wrong magnetic order, or give one to a crystal that really has none."], "structure": {"cell": {"a": 7.911, "b": 7.407, "c": 5.836, "beta": 92.06}, "sites": [["Mn", "4e", 0.0267, 0.1017, 0.2571], ["H", "4e", 0.194, 0.6851, 0.9247], ["H", "4e", 0.4357, 0.6917, 0.55], ["H", "4e", 0.4926, 0.5297, 0.7585], ["C", "4e", 0.3009, 0.1414, 0.9113], ["C", "4e", 0.4816, 0.0762, 0.9154], ["O", "4e", 0.0746, 0.6596, 0.9097], ["O", "4e", 0.1842, 0.0263, 0.9448], ["O", "4e", 0.2736, 0.1945, 0.3725]], "relaxed_in": "r²SCAN+U+rVV10 (U = 1.7 eV on Mn)", "starting_structure": "a measured one from the Crystallography Open Database"}, "values": {"mean_charges_e": {"Mn": 1.59, "H": 0.21, "C": 0.86, "O": -1.32}, "charges_of_unlike_sites_e": {"H1": 0.56, "H2": 0.02, "H3": 0.06, "C1": 1.71, "C2": 0.01}, "mean_basin_volumes_Å3": {"Mn": 10.2, "H": 5.9, "C": 6.5, "O": 14.8}}, "ground_state": {"method": "r²SCAN+U+rVV10", "program": "our DFT code", "energy_above_hull_meV_per_atom": 76, "magnetic_order": "antiferromagnetic"}, "run_times": {"this_property": ["Our DFT code, r²SCAN+U+rVV10 single point with Bader charges (36 atoms, 120 k-points, spin-polarised): 75 s on 16 vCPUs (AMD EPYC)."]}}